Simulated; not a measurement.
{"formula": "Tl2SnTeSe", "space_group": "P2_1/m", "property": "band gap", "method": {"name": "HSE06, without phonons or spin–orbit coupling, but for the values that name the coupling", "program": "dft", "known_error": "In our tests HSE06 closed several narrow gaps, of up to 0.3 eV, and an optical one of 0.75 eV. A zero can also be false where the real crystal has a lower symmetry."}, "notes": ["The calculation keeps the crystal's symmetry, so it could miss a gap that needs orbitals or charges to order, or atoms to pair."], "values": {"band_gap_eV": 0.0, "band_gap_with_spin_orbit_eV": 0.0}, "structure": {"cell": {"a": 7.653, "b": 4.32, "c": 10.209, "beta": 104.38}, "sites": [["Tl", "2e", 0.1424, 0.25, 0.0996], ["Tl", "2e", 0.2728, 0.25, 0.4876], ["Sn", "2e", 0.3975, 0.25, 0.8765], ["Te", "2e", 0.8319, 0.25, 0.2729], ["Se", "2e", 0.6411, 0.25, 0.7288]], "relaxed_in": "r²SCAN+rVV10", "starting_structure": "a calculated one from the Alexandria database"}, "ground_state": {"method": "r²SCAN+rVV10", "program": "dft", "energy_above_hull_meV_per_atom": 20, "band_gap_eV": 0.0, "band_gap_with_spin_orbit_eV": 0.0, "magnetic_order": "none"}, "notes_on_the_results": {"notes": ["The valence and conduction bands overlap, by at least 0.27 eV.", "When HSE06 is made self-consistent with spin–orbit coupling, any gap is still under 0.05 eV.", "The remaining notes are on the crystal's structure and ground state.", "Spin–orbit coupling takes the ground state's density of states at the Fermi level from 0.04 to 0.07 per eV per atom."]}, "run_times": {"this_property": ["HSE06 single point with band energies (10 atoms, 48 k-points, bands at 4 k-points): 16 s on 16 vCPUs (AMD EPYC).", "HSE06+SOC single point with band energies (10 atoms, 48 k-points, bands at 1 k-point): 4.5 min on 32 vCPUs (Intel Xeon).", "Together these used 2.5 vCPU-hours."]}}